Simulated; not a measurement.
{"formula": "SrPdRuO6", "space_group": "P312", "property": "magnetocrystalline anisotropy and orbital moments", "method": {"name": "r²SCAN with spin–orbit coupling, by second variation with a local stand-in for r²SCAN's exchange–correlation kernel in the spins' response", "program": "dft", "known_error": "On 20 ferromagnetic metals in our tests, given their measured structures and orders, it had the measured easy direction for 15 and the anisotropy constant within a factor of two for 10, but another order can reverse its sign."}, "notes": ["These values belong to the calculated collinear order, which may well not be the real one, and another order would have others.", "The finest k-mesh has 2,744 points, with 78 empty bands and a smearing of 0.1 eV.", "The remaining notes are on the crystal's structure and ground state.", "Without a U, r²SCAN can turn an insulating oxide or halide with moments into a metal.", "r²SCAN can give a metal moments that are too large, or that the real one lacks, and can choose the wrong order."], "caution": "The crystal's structure or ground state is in some doubt; see the notes after the results.", "values": {"anisotropy_constant_MJ_per_m3": null}, "structure": {"cell": {"a": 5.193, "c": 5.308}, "sites": [["Sr", "1a", 0, 0, 0], ["Pd", "1d", "1/3", "2/3", 0.5], ["Ru", "1f", "2/3", "1/3", 0.5], ["O", "6l", 0.3824, 0.0092, 0.7015]], "relaxed_in": "r²SCAN", "starting_structure": "a calculated one from the Alexandria database"}, "ground_state": {"method": "r²SCAN", "program": "dft", "energy_above_hull_meV_per_atom": 42, "magnetic_order": "ferromagnetic"}, "notes_on_the_results": {"notes": ["None of the figures below is given as a value, since it is an oxide or a halide that comes out as a metal, which is often false and then spoils the anisotropy.", "Spin–orbit coupling is added to the collinear state by second variation. In r²SCAN the spin moments within atomic spheres are Ru 1.04; O 0.13, 0.09 and 0.04 μB. The net spin moment gives μ₀M = 0.19 T.", "The easiest direction comes out as [−0.01 0 1]. Spins along [120] cost 0.260 meV per magnetic atom more, and along [1 0 0.01], the hardest, 3.142. The barrier between the first two is K = 0.34 MJ/m³, to within about 0.04 from the k-points and their smearing. The order has less symmetry than the crystal, and these directions are for one of its domains.", "Orbital moments within atomic spheres, in second variation, with the spins along [−0.01 0 1] and then along [120], and positive where parallel to the atom's spin: Pd 0.002 and 0.009; Ru −0.053 and −0.062 μB.", "The remaining notes are on the crystal's structure and ground state.", "A distortion to a lower symmetry strains the crystal by up to 0.9% and shifts atoms by up to 0.03 Å, which is averaged out in the structure that is given.", "The ground state leaves out spin–orbit coupling, which is strong on Ru, and can change or remove the moments, and with them the order and any gap."]}, "run_times": {"this_property": ["r²SCAN single point with force-theorem magnetic anisotropy, 2 runs (9 atoms, 7×7×7 k-mesh, spin-polarised): 58 s and 3.5 min (14×14×14 k-mesh for the non-self-consistent bands) on 16 vCPUs (AMD EPYC).", "pymatgen, Ewald sums of magnetic dipoles: 1 s on 4 vCPUs (Intel Xeon).", "Together these used 72 vCPU-minutes."]}}